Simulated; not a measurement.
{"material": "amorphous Ti₀.₇Hf₀.₃O₁.₇₁N₀.₁₉ on 4H-SiC", "family": "amorphous insulators on GaN and silicon carbide", "design": {"channel": "4H-SiC", "host": "Ti", "guest": "Hf", "share": 0.3, "nitrogen": 0.1}, "what": "one periodic stack of amorphous Ti₀.₇Hf₀.₃O₁.₇₁N₀.₁₉ and 4H-SiC(0001), with two interfaces", "formula": "Hf10Ti23C120H24N8O66Si120", "method": "Quenched from the melt with the learned potential PET-MAD, and partly relaxed in r²SCAN with the channel's inner planes held. The barriers use this stack's line-up, HSE06 edges for the channel, and dielectric-dependent PBE0 edges for the vibrating glass. The channel is two mirrored halves, whose backs are capped with hydrogen and face each other across a gap.", "check_against_measurements": {"summary": "Barriers for holes were compared with 18 photoemission values from three groups, mostly of simple oxides on GaN. A change of insulator within one group's values was 0.63 eV off, against 1.03 eV for predicting no change, but among the metal oxides alone it was hardly better than predicting no change. Barriers for electrons failed the same check (1.6 eV off, no better than no change), and oxynitrides, the interface's own dipole and the other properties are unchecked.", "properties": {"barrier for holes": {"bar": "missed, with an error in a change of 0.63 eV, where 0.5 was allowed and predicting no change gives 1.03", "least_change_taken_as_resolved": "0.65 eV"}}, "failed": {"barrier for electrons": "an error in a change of 1.63 eV, against a bar of 0.50 and 1.60 for predicting no change"}}, "known_limit": "Against 12 measured cases on GaN and SiC, ten of this method's conduction edges were within about 0.8 eV, as often high as low. MgO's was about 3 eV too low, and that of an oxide of Al and Ti 1.5 eV too high. So a change in the barrier for electrons between insulators was no better than predicting none.", "caveats": ["By our own rule, a cell is partly crystallised if its cations' strongest Bragg peak is over half a perfect crystal's. Glassy ones have 0.15 to 0.4 of it, and some lie between.", "The hybrid's gaps of these glasses can miss those of real films by about 2 eV either way. Silica's is 9.9 eV against a measured 8.9 (Afanas'ev and Stesmans, 2000), and MgO's barriers on GaN are 2.3 eV for holes and 0.1 for electrons, against a measured 1.2 and 2.8 (Supardan and colleagues, 2019)."], "quench_ps": 13.8, "partly_crystallised": false, "strongest_bragg_peak_of_the_cations": 0.236, "barriers_ev": {"electrons": -0.641, "holes": 1.748}, "r2scan_gap_at_one_k_point_ev": 1.375, "largest_force_left_ev_angstrom": 0.098, "structure_from_learned_potential": {"lattice_angstrom": [[9.228, 5.328, 0.0], [-9.228, 5.328, 0.0], [0.0, 0.0, 43.012]], "sites_fractional": [["Si", 0.9963, 0.4962, 0.6378], ["Si", 0.164, 0.8341, 0.6362], ["Si", 0.9965, 0.9959, 0.637], ["Si", 0.1671, 0.3347, 0.6379], ["Si", 0.3313, 0.663, 0.6382], ["Si", 0.3351, 0.1701, 0.6372], ["Si", 0.4982, 0.5, 0.6366], ["Si", 0.6642, 0.834, 0.6381], ["Si", 0.4954, 0.9963, 0.6374], ["Si", 0.6656, 0.3336, 0.6369], ["Si", 0.8334, 0.6657, 0.6359], ["Si", 0.8339, 0.1648, 0.6372], ["C", 0.1653, 0.6656, 0.6239], ["C", 0.3323, 0.0001, 0.6223], ["C", 0.1643, 0.1655, 0.6236], ["C", 0.3322, 0.4998, 0.6222], ["C", 0.4971, 0.8311, 0.6231], ["C", 0.5012, 0.3351, 0.6218], ["C", 0.666, 0.6684, 0.6232], ["C", 0.8312, 0.9982, 0.6227], ["C", 0.6648, 0.1646, 0.6236], ["C", 0.8314, 0.4986, 0.6221], ["C", 0.9988, 0.8328, 0.6214], ["C", 0.9996, 0.3312, 0.6225], ["Si", 0.1665, 0.6663, 0.5792], ["Si", 0.3333, 0.0, 0.5786], ["Si", 0.166, 0.1665, 0.5792], ["Si", 0.3329, 0.5, 0.5786], ["Si", 0.4993, 0.8327, 0.5789], ["Si", 0.5005, 0.3338, 0.5784], ["Si", 0.6665, 0.6672, 0.5789], ["Si", 0.833, 0.9997, 0.5787], ["Si", 0.6662, 0.1663, 0.579], ["Si", 0.8328, 0.4995, 0.5785], ["Si", 1.0, 0.8335, 0.5781], ["Si", 1.0, 0.3328, 0.5788], ["C", 0.1667, 0.5, 0.5641], ["C", 0.3333, 0.8333, 0.5641], ["C", 0.1667, 1.0, 0.5641], ["C", 0.3333, 0.3333, 0.5641], ["C", 0.5, 0.6667, 0.5641], ["C", 0.5, 0.1667, 0.5641], ["C", 0.6667, 0.5, 0.5641], ["C", 0.8333, 0.8333, 0.5641], ["C", 0.6667, 1.0, 0.5641], ["C", 0.8333, 0.3333, 0.5641], ["C", 0.0, 0.6667, 0.5641], ["C", 0.0, 0.1667, 0.5641], ["Si", 0.1667, 0.5, 0.52], ["Si", 0.3333, 0.8333, 0.52], ["Si", 0.1667, 1.0, 0.52], ["Si", 0.3333, 0.3333, 0.52], ["Si", 0.5, 0.6667, 0.52], ["Si", 0.5, 0.1667, 0.52], ["Si", 0.6667, 0.5, 0.52], ["Si", 0.8333, 0.8333, 0.52], ["Si", 0.6667, 1.0, 0.52], ["Si", 0.8333, 0.3333, 0.52], ["Si", 0.0, 0.6667, 0.52], ["Si", 0.0, 0.1667, 0.52], ["C", 0.1667, 0.6667, 0.5054], ["C", 0.3333, 0.0, 0.5054], ["C", 0.1667, 0.1667, 0.5054], ["C", 0.3333, 0.5, 0.5054], ["C", 0.5, 0.8333, 0.5054], ["C", 0.5, 0.3333, 0.5054], ["C", 0.6667, 0.6667, 0.5054], ["C", 0.8333, 0.0, 0.5054], ["C", 0.6667, 0.1667, 0.5054], ["C", 0.8333, 0.5, 0.5054], ["C", 0.0, 0.8333, 0.5054], ["C", 0.0, 0.3333, 0.5054], ["Si", 0.1667, 0.6667, 0.4615], ["Si", 0.3333, 0.0, 0.4615], ["Si", 0.1667, 0.1667, 0.4615], ["Si", 0.3333, 0.5, 0.4615], ["Si", 0.5, 0.8333, 0.4615], ["Si", 0.5, 0.3333, 0.4615], ["Si", 0.6667, 0.6667, 0.4615], ["Si", 0.8333, 0.0, 0.4615], ["Si", 0.6667, 0.1667, 0.4615], ["Si", 0.8333, 0.5, 0.4615], ["Si", 0.0, 0.8333, 0.4615], ["Si", 0.0, 0.3333, 0.4615], ["C", 1.0, 0.5, 0.447], ["C", 0.1667, 0.8333, 0.447], ["C", 0.0, 0.0, 0.447], ["C", 0.1667, 0.3333, 0.447], ["C", 0.3333, 0.6667, 0.447], ["C", 0.3333, 0.1667, 0.447], ["C", 0.5, 0.5, 0.447], ["C", 0.6667, 0.8333, 0.447], ["C", 0.5, 1.0, 0.447], ["C", 0.6667, 0.3333, 0.447], ["C", 0.8333, 0.6667, 0.447], ["C", 0.8333, 0.1667, 0.447], ["Si", 1.0, 0.5, 0.403], ["Si", 0.1667, 0.8333, 0.403], ["Si", 0.0, 0.0, 0.403], ["Si", 0.1667, 0.3333, 0.403], ["Si", 0.3333, 0.6667, 0.403], ["Si", 0.3333, 0.1667, 0.403], ["Si", 0.5, 0.5, 0.403], ["Si", 0.6667, 0.8333, 0.403], ["Si", 0.5, 1.0, 0.403], ["Si", 0.6667, 0.3333, 0.403], ["Si", 0.8333, 0.6667, 0.403], ["Si", 0.8333, 0.1667, 0.403], ["C", 0.1667, 0.6667, 0.3883], ["C", 0.3333, 0.0, 0.3883], ["C", 0.1667, 0.1667, 0.3883], ["C", 0.3333, 0.5, 0.3883], ["C", 0.5, 0.8333, 0.3883], ["C", 0.5, 0.3333, 0.3883], ["C", 0.6667, 0.6667, 0.3883], ["C", 0.8333, 0.0, 0.3883], ["C", 0.6667, 0.1667, 0.3883], ["C", 0.8333, 0.5, 0.3883], ["C", 0.0, 0.8333, 0.3883], ["C", 0.0, 0.3333, 0.3883], ["H", 0.1667, 0.6667, 0.3634], ["H", 0.3333, 0.0, 0.3634], ["H", 0.1667, 0.1667, 0.3634], ["H", 0.3333, 0.5, 0.3634], ["H", 0.5, 0.8333, 0.3634], ["H", 0.5, 0.3333, 0.3634], ["H", 0.6667, 0.6667, 0.3634], ["H", 0.8333, 0.0, 0.3634], ["H", 0.6667, 0.1667, 0.3634], ["H", 0.8333, 0.5, 0.3634], ["H", 0.0, 0.8333, 0.3634], ["H", 0.0, 0.3333, 0.3634], ["Si", 0.0056, 0.504, 0.0008], ["Si", 0.1703, 0.8346, 0.9992], ["Si", 0.0042, 0.0021, 0.0003], ["Si", 0.1616, 0.3333, 0.9972], ["Si", 0.3377, 0.6727, 0.0009], ["Si", 0.3313, 0.1658, 0.9981], ["Si", 0.5013, 0.5087, 0.9977], ["Si", 0.6721, 0.8395, 0.0001], ["Si", 0.5048, 0.0094, 0.9995], ["Si", 0.672, 0.3406, 0.9991], ["Si", 0.837, 0.6715, 0.9999], ["Si", 0.8353, 0.1715, 0.0004], ["C", 0.1706, 0.6705, 0.0149], ["C", 0.3349, 0.0023, 0.0142], ["C", 0.1682, 0.1708, 0.0137], ["C", 0.3318, 0.5007, 0.013], ["C", 0.5051, 0.8401, 0.0143], ["C", 0.5002, 0.3374, 0.0116], ["C", 0.6689, 0.6703, 0.0141], ["C", 0.8374, 0.0042, 0.0144], ["C", 0.6698, 0.173, 0.0146], ["C", 0.8378, 0.5052, 0.0148], ["C", 0.0042, 0.8359, 0.0145], ["C", 0.0015, 0.3363, 0.0149], ["Si", 0.1672, 0.6674, 0.0587], ["Si", 0.3334, 0.0004, 0.0581], ["Si", 0.1671, 0.1678, 0.0579], ["Si", 0.3326, 0.4993, 0.0577], ["Si", 0.501, 0.8348, 0.0584], ["Si", 0.4998, 0.3341, 0.0572], ["Si", 0.6668, 0.6669, 0.0582], ["Si", 0.834, 0.0006, 0.0584], ["Si", 0.6672, 0.168, 0.0584], ["Si", 0.834, 0.5007, 0.0585], ["Si", 0.0009, 0.8337, 0.0584], ["Si", 0.0005, 0.3338, 0.0585], ["C", 0.1667, 0.5, 0.073], ["C", 0.3333, 0.8333, 0.073], ["C", 0.1667, 1.0, 0.073], ["C", 0.3333, 0.3333, 0.073], ["C", 0.5, 0.6667, 0.073], ["C", 0.5, 0.1667, 0.073], ["C", 0.6667, 0.5, 0.073], ["C", 0.8333, 0.8333, 0.073], ["C", 0.6667, 1.0, 0.073], ["C", 0.8333, 0.3333, 0.073], ["C", 0.0, 0.6667, 0.073], ["C", 0.0, 0.1667, 0.073], ["Si", 0.1667, 0.5, 0.1171], ["Si", 0.3333, 0.8333, 0.1171], ["Si", 0.1667, 1.0, 0.1171], ["Si", 0.3333, 0.3333, 0.1171], ["Si", 0.5, 0.6667, 0.1171], ["Si", 0.5, 0.1667, 0.1171], ["Si", 0.6667, 0.5, 0.1171], ["Si", 0.8333, 0.8333, 0.1171], ["Si", 0.6667, 1.0, 0.1171], ["Si", 0.8333, 0.3333, 0.1171], ["Si", 0.0, 0.6667, 0.1171], ["Si", 0.0, 0.1667, 0.1171], ["C", 0.1667, 0.6667, 0.1317], ["C", 0.3333, 0.0, 0.1317], ["C", 0.1667, 0.1667, 0.1317], ["C", 0.3333, 0.5, 0.1317], ["C", 0.5, 0.8333, 0.1317], ["C", 0.5, 0.3333, 0.1317], ["C", 0.6667, 0.6667, 0.1317], ["C", 0.8333, 0.0, 0.1317], ["C", 0.6667, 0.1667, 0.1317], ["C", 0.8333, 0.5, 0.1317], ["C", 0.0, 0.8333, 0.1317], ["C", 0.0, 0.3333, 0.1317], ["Si", 0.1667, 0.6667, 0.1756], ["Si", 0.3333, 0.0, 0.1756], ["Si", 0.1667, 0.1667, 0.1756], ["Si", 0.3333, 0.5, 0.1756], ["Si", 0.5, 0.8333, 0.1756], ["Si", 0.5, 0.3333, 0.1756], ["Si", 0.6667, 0.6667, 0.1756], ["Si", 0.8333, 0.0, 0.1756], ["Si", 0.6667, 0.1667, 0.1756], ["Si", 0.8333, 0.5, 0.1756], ["Si", 0.0, 0.8333, 0.1756], ["Si", 0.0, 0.3333, 0.1756], ["C", 1.0, 0.5, 0.1901], ["C", 0.1667, 0.8333, 0.1901], ["C", 0.0, 0.0, 0.1901], ["C", 0.1667, 0.3333, 0.1901], ["C", 0.3333, 0.6667, 0.1901], ["C", 0.3333, 0.1667, 0.1901], ["C", 0.5, 0.5, 0.1901], ["C", 0.6667, 0.8333, 0.1901], ["C", 0.5, 1.0, 0.1901], ["C", 0.6667, 0.3333, 0.1901], ["C", 0.8333, 0.6667, 0.1901], ["C", 0.8333, 0.1667, 0.1901], ["Si", 1.0, 0.5, 0.2342], ["Si", 0.1667, 0.8333, 0.2342], ["Si", 0.0, 0.0, 0.2342], ["Si", 0.1667, 0.3333, 0.2342], ["Si", 0.3333, 0.6667, 0.2342], ["Si", 0.3333, 0.1667, 0.2342], ["Si", 0.5, 0.5, 0.2342], ["Si", 0.6667, 0.8333, 0.2342], ["Si", 0.5, 1.0, 0.2342], ["Si", 0.6667, 0.3333, 0.2342], ["Si", 0.8333, 0.6667, 0.2342], ["Si", 0.8333, 0.1667, 0.2342], ["C", 0.1667, 0.6667, 0.2488], ["C", 0.3333, 0.0, 0.2488], ["C", 0.1667, 0.1667, 0.2488], ["C", 0.3333, 0.5, 0.2488], ["C", 0.5, 0.8333, 0.2488], ["C", 0.5, 0.3333, 0.2488], ["C", 0.6667, 0.6667, 0.2488], ["C", 0.8333, 0.0, 0.2488], ["C", 0.6667, 0.1667, 0.2488], ["C", 0.8333, 0.5, 0.2488], ["C", 0.0, 0.8333, 0.2488], ["C", 0.0, 0.3333, 0.2488], ["H", 0.1667, 0.6667, 0.2737], ["H", 0.3333, 0.0, 0.2737], ["H", 0.1667, 0.1667, 0.2737], ["H", 0.3333, 0.5, 0.2737], ["H", 0.5, 0.8333, 0.2737], ["H", 0.5, 0.3333, 0.2737], ["H", 0.6667, 0.6667, 0.2737], ["H", 0.8333, 0.0, 0.2737], ["H", 0.6667, 0.1667, 0.2737], ["H", 0.8333, 0.5, 0.2737], ["H", 0.0, 0.8333, 0.2737], ["H", 0.0, 0.3333, 0.2737], ["O", 0.0077, 0.9902, 0.9622], ["O", 0.2412, 0.3001, 0.8494], ["Ti", 0.1396, 0.9347, 0.8203], ["O", 0.6907, 0.6368, 0.789], ["O", 0.2161, 0.5448, 0.8422], ["O", 0.6269, 0.1031, 0.8775], ["Ti", 0.0014, 0.4567, 0.7635], ["O", 0.6869, 0.7398, 0.9107], ["Ti", 0.8713, 0.9062, 0.9294], ["O", 0.1797, 0.353, 0.6757], ["O", 0.9781, 0.125, 0.7289], ["O", 0.1006, 0.7788, 0.8442], ["O", 0.3538, 0.098, 0.8339], ["Ti", 0.2744, 0.4757, 0.7086], ["O", 0.7231, 0.8131, 0.8499], ["O", 0.8529, 0.3375, 0.7389], ["O", 0.4761, 0.9767, 0.6763], ["O", 0.4962, 0.8597, 0.9178], ["N", 0.6583, 0.5213, 0.7338], ["N", 0.2392, 0.1538, 0.8977], ["O", 0.3509, 0.6896, 0.9629], ["O", 0.6226, 0.3189, 0.8427], ["O", 0.693, 0.3625, 0.9615], ["Ti", 0.6531, 0.9962, 0.7771], ["Hf", 0.5188, 0.0382, 0.8367], ["O", 0.9358, 0.1729, 0.847], ["N", 0.4941, 0.5001, 0.8694], ["N", 0.9292, 0.0868, 0.91], ["O", 0.108, 0.3506, 0.8892], ["O", 0.8412, 0.9804, 0.7862], ["Ti", 0.1933, 0.0132, 0.9295], ["O", 0.4498, 0.642, 0.7301], ["O", 0.674, 0.9756, 0.7313], ["Hf", 0.4081, 0.2707, 0.8666], ["O", 0.3538, 0.3738, 0.7312], ["O", 0.5151, 0.0349, 0.962], ["O", 0.2845, 0.9323, 0.7879], ["O", 0.9731, 0.9716, 0.6753], ["O", 0.158, 0.8501, 0.6745], ["Hf", 0.0174, 0.0104, 0.7606], ["O", 0.8491, 0.6741, 0.6737], ["O", 0.5085, 0.3688, 0.7919], ["O", 0.993, 0.674, 0.7337], ["O", 0.7855, 0.5401, 0.8943], ["Ti", 0.967, 0.6273, 0.8678], ["O", 0.1503, 0.956, 0.7302], ["Ti", 0.0844, 0.1539, 0.8778], ["Ti", 0.7121, 0.3082, 0.882], ["Ti", 0.5108, 0.0385, 0.9193], ["O", 0.1986, 0.1226, 0.785], ["Ti", 0.0292, 0.3662, 0.8394], ["O", 0.1325, 0.3207, 0.9592], ["O", 0.0044, 0.3574, 0.7971], ["O", 0.1427, 0.467, 0.735], ["Hf", 0.3272, 0.0164, 0.7019], ["O", 0.0154, 0.511, 0.9623], ["N", 0.9743, 0.4722, 0.6765], ["N", 0.3529, 0.1812, 0.676], ["O", 0.4949, 0.496, 0.6744], ["Hf", 0.2596, 0.7456, 0.9268], ["O", 0.3846, 0.5649, 0.7968], ["O", 0.8409, 0.1752, 0.9625], ["O", 0.0169, 0.8346, 0.785], ["O", 0.841, 0.5055, 0.7843], ["O", 0.6677, 0.3319, 0.6762], ["Ti", 0.3295, 0.6901, 0.8068], ["O", 0.5033, 0.5459, 0.9599], ["Ti", 0.9784, 0.8005, 0.7015], ["O", 0.8427, 0.6722, 0.9616], ["O", 0.1645, 0.6498, 0.7807], ["Ti", 0.705, 0.4827, 0.8119], ["Hf", 0.8568, 0.5164, 0.9379], ["O", 0.0627, 0.6361, 0.9043], ["Ti", 0.6815, 0.646, 0.8732], ["N", 0.3181, 0.9514, 0.9101], ["Hf", 0.4966, 0.5292, 0.7641], ["Ti", 0.8135, 0.6464, 0.7555], ["Ti", 0.2993, 0.4856, 0.8733], ["Hf", 0.4036, 0.1597, 0.7798], ["O", 0.4022, 0.829, 0.8374], ["O", 0.5458, 0.2614, 0.9018], ["O", 0.8476, 0.3326, 0.9125], ["Ti", 0.9733, 0.2593, 0.9311], ["O", 0.6903, 0.024, 0.8213], ["O", 0.1751, 0.8275, 0.9607], ["O", 0.8307, 0.1581, 0.6759], ["O", 0.8048, 0.6217, 0.8421], ["O", 0.6795, 0.8424, 0.9615], ["Hf", 0.4898, 0.8208, 0.7084], ["Ti", 0.8364, 0.9788, 0.8303], ["O", 0.3415, 0.6036, 0.9072], ["O", 0.3092, 0.1414, 0.9606], ["Ti", 0.5205, 0.697, 0.9355], ["O", 0.5675, 0.1137, 0.789], ["N", 0.8606, 0.8366, 0.7289], ["Ti", 0.8401, 0.9878, 0.7061], ["O", 0.9154, 0.4423, 0.8527], ["O", 0.4974, 0.8311, 0.7797], ["O", 0.3408, 0.6584, 0.677], ["O", 0.3271, 0.8445, 0.7292], ["Hf", 0.5097, 0.3589, 0.7039], ["O", 0.6593, 0.8485, 0.6766], ["Ti", 0.8363, 0.3268, 0.6959], ["O", 0.0309, 0.0007, 0.8413], ["O", 0.9978, 0.8724, 0.9093], ["O", 0.4532, 0.1742, 0.734], ["Ti", 0.1723, 0.8041, 0.7578]]}, "structure_after_r2scan": {"lattice_angstrom": [[9.228, 5.328, 0.0], [-9.228, 5.328, 0.0], [0.0, 0.0, 43.012]], "sites_fractional": [["Si", 0.9952, 0.4936, 0.6383], ["Si", 0.163, 0.8317, 0.6362], ["Si", 0.9953, 0.9934, 0.6373], ["Si", 0.1661, 0.3324, 0.6378], ["Si", 0.3305, 0.6606, 0.6382], ["Si", 0.3338, 0.1673, 0.6374], ["Si", 0.497, 0.4978, 0.6368], ["Si", 0.6637, 0.832, 0.638], ["Si", 0.4948, 0.9939, 0.6375], ["Si", 0.665, 0.3314, 0.6368], ["Si", 0.8325, 0.6632, 0.636], ["Si", 0.8331, 0.1627, 0.6373], ["C", 0.1646, 0.6637, 0.6241], ["C", 0.3316, 0.9979, 0.6225], ["C", 0.1633, 0.1632, 0.6239], ["C", 0.3314, 0.4977, 0.6223], ["C", 0.4967, 0.8291, 0.6232], ["C", 0.5002, 0.3331, 0.6221], ["C", 0.6652, 0.666, 0.6235], ["C", 0.8308, 0.9965, 0.6229], ["C", 0.6641, 0.1626, 0.6238], ["C", 0.8309, 0.4966, 0.6222], ["C", 0.9978, 0.8307, 0.6216], ["C", 0.9988, 0.3296, 0.6227], ["Si", 0.1663, 0.6658, 0.5792], ["Si", 0.3331, 0.9997, 0.5786], ["Si", 0.1658, 0.166, 0.5792], ["Si", 0.3328, 0.4997, 0.5786], ["Si", 0.4992, 0.8323, 0.5789], ["Si", 0.5003, 0.3334, 0.5785], ["Si", 0.6663, 0.6667, 0.5789], ["Si", 0.833, 0.9995, 0.5788], ["Si", 0.666, 0.1659, 0.579], ["Si", 0.8328, 0.4992, 0.5786], ["Si", 0.9997, 0.8331, 0.5782], ["Si", 0.9999, 0.3326, 0.5789], ["C", 0.1667, 0.5, 0.5641], ["C", 0.3333, 0.8333, 0.5641], ["C", 0.1667, 1.0, 0.5641], ["C", 0.3333, 0.3333, 0.5641], ["C", 0.5, 0.6667, 0.5641], ["C", 0.5, 0.1667, 0.5641], ["C", 0.6667, 0.5, 0.5641], ["C", 0.8333, 0.8333, 0.5641], ["C", 0.6667, 1.0, 0.5641], ["C", 0.8333, 0.3333, 0.5641], ["C", 0.0, 0.6667, 0.5641], ["C", 0.0, 0.1667, 0.5641], ["Si", 0.1667, 0.5, 0.52], ["Si", 0.3333, 0.8333, 0.52], ["Si", 0.1667, 1.0, 0.52], ["Si", 0.3333, 0.3333, 0.52], ["Si", 0.5, 0.6667, 0.52], ["Si", 0.5, 0.1667, 0.52], ["Si", 0.6667, 0.5, 0.52], ["Si", 0.8333, 0.8333, 0.52], ["Si", 0.6667, 1.0, 0.52], ["Si", 0.8333, 0.3333, 0.52], ["Si", 0.0, 0.6667, 0.52], ["Si", 0.0, 0.1667, 0.52], ["C", 0.1667, 0.6667, 0.5054], ["C", 0.3333, 0.0, 0.5054], ["C", 0.1667, 0.1667, 0.5054], ["C", 0.3333, 0.5, 0.5054], ["C", 0.5, 0.8333, 0.5054], ["C", 0.5, 0.3333, 0.5054], ["C", 0.6667, 0.6667, 0.5054], ["C", 0.8333, 0.0, 0.5054], ["C", 0.6667, 0.1667, 0.5054], ["C", 0.8333, 0.5, 0.5054], ["C", 0.0, 0.8333, 0.5054], ["C", 0.0, 0.3333, 0.5054], ["Si", 0.1667, 0.6667, 0.4615], ["Si", 0.3333, 0.0, 0.4615], ["Si", 0.1667, 0.1667, 0.4615], ["Si", 0.3333, 0.5, 0.4615], ["Si", 0.5, 0.8333, 0.4615], ["Si", 0.5, 0.3333, 0.4615], ["Si", 0.6667, 0.6667, 0.4615], ["Si", 0.8333, 0.0, 0.4615], ["Si", 0.6667, 0.1667, 0.4615], ["Si", 0.8333, 0.5, 0.4615], ["Si", 0.0, 0.8333, 0.4615], ["Si", 0.0, 0.3333, 0.4615], ["C", 1.0, 0.5, 0.447], ["C", 0.1667, 0.8333, 0.447], ["C", 0.0, 0.0, 0.447], ["C", 0.1667, 0.3333, 0.447], ["C", 0.3333, 0.6667, 0.447], ["C", 0.3333, 0.1667, 0.447], ["C", 0.5, 0.5, 0.447], ["C", 0.6667, 0.8333, 0.447], ["C", 0.5, 1.0, 0.447], ["C", 0.6667, 0.3333, 0.447], ["C", 0.8333, 0.6667, 0.447], ["C", 0.8333, 0.1667, 0.447], ["Si", 1.0, 0.5, 0.403], ["Si", 0.1667, 0.8333, 0.403], ["Si", 0.0, 0.0, 0.403], ["Si", 0.1667, 0.3333, 0.403], ["Si", 0.3333, 0.6667, 0.403], ["Si", 0.3333, 0.1667, 0.403], ["Si", 0.5, 0.5, 0.403], ["Si", 0.6667, 0.8333, 0.403], ["Si", 0.5, 1.0, 0.403], ["Si", 0.6667, 0.3333, 0.403], ["Si", 0.8333, 0.6667, 0.403], ["Si", 0.8333, 0.1667, 0.403], ["C", 0.1667, 0.6667, 0.3883], ["C", 0.3333, 0.0, 0.3883], ["C", 0.1667, 0.1667, 0.3883], ["C", 0.3333, 0.5, 0.3883], ["C", 0.5, 0.8333, 0.3883], ["C", 0.5, 0.3333, 0.3883], ["C", 0.6667, 0.6667, 0.3883], ["C", 0.8333, 0.0, 0.3883], ["C", 0.6667, 0.1667, 0.3883], ["C", 0.8333, 0.5, 0.3883], ["C", 0.0, 0.8333, 0.3883], ["C", 0.0, 0.3333, 0.3883], ["H", 0.1667, 0.6667, 0.3634], ["H", 0.3333, 0.0, 0.3634], ["H", 0.1667, 0.1667, 0.3634], ["H", 0.3333, 0.5, 0.3634], ["H", 0.5, 0.8333, 0.3634], ["H", 0.5, 0.3333, 0.3634], ["H", 0.6667, 0.6667, 0.3634], ["H", 0.8333, 0.0, 0.3634], ["H", 0.6667, 0.1667, 0.3634], ["H", 0.8333, 0.5, 0.3634], ["H", 0.0, 0.8333, 0.3634], ["H", 0.0, 0.3333, 0.3634], ["Si", 0.0043, 0.5022, 0.0009], ["Si", 0.1692, 0.833, 0.9996], ["Si", 0.0025, 0.9998, 0.0008], ["Si", 0.1606, 0.3314, 0.9977], ["Si", 0.3365, 0.6706, 0.0013], ["Si", 0.3301, 0.1639, 0.9987], ["Si", 0.5, 0.5062, 0.9983], ["Si", 0.6701, 0.837, 0.0005], ["Si", 0.5033, 0.0069, 0.9999], ["Si", 0.6707, 0.3382, 0.9993], ["Si", 0.8358, 0.6691, 0.0001], ["Si", 0.8341, 0.1693, 0.0006], ["C", 0.1695, 0.6686, 0.015], ["C", 0.334, 0.0008, 0.0144], ["C", 0.1671, 0.169, 0.0139], ["C", 0.3309, 0.4991, 0.0133], ["C", 0.5037, 0.8383, 0.0145], ["C", 0.4993, 0.3356, 0.0118], ["C", 0.668, 0.6685, 0.0143], ["C", 0.836, 0.0022, 0.0145], ["C", 0.6687, 0.1709, 0.0147], ["C", 0.8366, 0.5032, 0.0149], ["C", 0.0028, 0.8339, 0.0147], ["C", 0.0003, 0.3347, 0.015], ["Si", 0.167, 0.667, 0.0587], ["Si", 0.3332, 0.9999, 0.0582], ["Si", 0.1668, 0.1674, 0.058], ["Si", 0.3323, 0.4989, 0.0579], ["Si", 0.5008, 0.8345, 0.0585], ["Si", 0.4995, 0.3337, 0.0574], ["Si", 0.6667, 0.6666, 0.0583], ["Si", 0.8337, 0.0002, 0.0585], ["Si", 0.6671, 0.1676, 0.0584], ["Si", 0.8339, 0.5004, 0.0585], ["Si", 0.0007, 0.8332, 0.0585], ["Si", 0.0002, 0.3335, 0.0585], ["C", 0.1667, 0.5, 0.073], ["C", 0.3333, 0.8333, 0.073], ["C", 0.1667, 1.0, 0.073], ["C", 0.3333, 0.3333, 0.073], ["C", 0.5, 0.6667, 0.073], ["C", 0.5, 0.1667, 0.073], ["C", 0.6667, 0.5, 0.073], ["C", 0.8333, 0.8333, 0.073], ["C", 0.6667, 1.0, 0.073], ["C", 0.8333, 0.3333, 0.073], ["C", 0.0, 0.6667, 0.073], ["C", 0.0, 0.1667, 0.073], ["Si", 0.1667, 0.5, 0.1171], ["Si", 0.3333, 0.8333, 0.1171], ["Si", 0.1667, 1.0, 0.1171], ["Si", 0.3333, 0.3333, 0.1171], ["Si", 0.5, 0.6667, 0.1171], ["Si", 0.5, 0.1667, 0.1171], ["Si", 0.6667, 0.5, 0.1171], ["Si", 0.8333, 0.8333, 0.1171], ["Si", 0.6667, 1.0, 0.1171], ["Si", 0.8333, 0.3333, 0.1171], ["Si", 0.0, 0.6667, 0.1171], ["Si", 0.0, 0.1667, 0.1171], ["C", 0.1667, 0.6667, 0.1317], ["C", 0.3333, 0.0, 0.1317], ["C", 0.1667, 0.1667, 0.1317], ["C", 0.3333, 0.5, 0.1317], ["C", 0.5, 0.8333, 0.1317], ["C", 0.5, 0.3333, 0.1317], ["C", 0.6667, 0.6667, 0.1317], ["C", 0.8333, 0.0, 0.1317], ["C", 0.6667, 0.1667, 0.1317], ["C", 0.8333, 0.5, 0.1317], ["C", 0.0, 0.8333, 0.1317], ["C", 0.0, 0.3333, 0.1317], ["Si", 0.1667, 0.6667, 0.1756], ["Si", 0.3333, 0.0, 0.1756], ["Si", 0.1667, 0.1667, 0.1756], ["Si", 0.3333, 0.5, 0.1756], ["Si", 0.5, 0.8333, 0.1756], ["Si", 0.5, 0.3333, 0.1756], ["Si", 0.6667, 0.6667, 0.1756], ["Si", 0.8333, 0.0, 0.1756], ["Si", 0.6667, 0.1667, 0.1756], ["Si", 0.8333, 0.5, 0.1756], ["Si", 0.0, 0.8333, 0.1756], ["Si", 0.0, 0.3333, 0.1756], ["C", 1.0, 0.5, 0.1901], ["C", 0.1667, 0.8333, 0.1901], ["C", 0.0, 0.0, 0.1901], ["C", 0.1667, 0.3333, 0.1901], ["C", 0.3333, 0.6667, 0.1901], ["C", 0.3333, 0.1667, 0.1901], ["C", 0.5, 0.5, 0.1901], ["C", 0.6667, 0.8333, 0.1901], ["C", 0.5, 1.0, 0.1901], ["C", 0.6667, 0.3333, 0.1901], ["C", 0.8333, 0.6667, 0.1901], ["C", 0.8333, 0.1667, 0.1901], ["Si", 1.0, 0.5, 0.2342], ["Si", 0.1667, 0.8333, 0.2342], ["Si", 0.0, 0.0, 0.2342], ["Si", 0.1667, 0.3333, 0.2342], ["Si", 0.3333, 0.6667, 0.2342], ["Si", 0.3333, 0.1667, 0.2342], ["Si", 0.5, 0.5, 0.2342], ["Si", 0.6667, 0.8333, 0.2342], ["Si", 0.5, 1.0, 0.2342], ["Si", 0.6667, 0.3333, 0.2342], ["Si", 0.8333, 0.6667, 0.2342], ["Si", 0.8333, 0.1667, 0.2342], ["C", 0.1667, 0.6667, 0.2488], ["C", 0.3333, 0.0, 0.2488], ["C", 0.1667, 0.1667, 0.2488], ["C", 0.3333, 0.5, 0.2488], ["C", 0.5, 0.8333, 0.2488], ["C", 0.5, 0.3333, 0.2488], ["C", 0.6667, 0.6667, 0.2488], ["C", 0.8333, 0.0, 0.2488], ["C", 0.6667, 0.1667, 0.2488], ["C", 0.8333, 0.5, 0.2488], ["C", 0.0, 0.8333, 0.2488], ["C", 0.0, 0.3333, 0.2488], ["H", 0.1667, 0.6667, 0.2737], ["H", 0.3333, 0.0, 0.2737], ["H", 0.1667, 0.1667, 0.2737], ["H", 0.3333, 0.5, 0.2737], ["H", 0.5, 0.8333, 0.2737], ["H", 0.5, 0.3333, 0.2737], ["H", 0.6667, 0.6667, 0.2737], ["H", 0.8333, 0.0, 0.2737], ["H", 0.6667, 0.1667, 0.2737], ["H", 0.8333, 0.5, 0.2737], ["H", 0.0, 0.8333, 0.2737], ["H", 0.0, 0.3333, 0.2737], ["O", 0.0048, 0.9863, 0.9627], ["O", 0.2378, 0.2911, 0.8506], ["Ti", 0.1401, 0.9272, 0.8206], ["O", 0.6894, 0.6319, 0.7883], ["O", 0.2102, 0.5332, 0.8426], ["O", 0.6228, 0.0916, 0.8768], ["Ti", 0.0008, 0.4485, 0.7628], ["O", 0.685, 0.7327, 0.9111], ["Ti", 0.8695, 0.9004, 0.9299], ["O", 0.1776, 0.3485, 0.6758], ["O", 0.9761, 0.1176, 0.7297], ["O", 0.0994, 0.7696, 0.8441], ["O", 0.3532, 0.087, 0.8347], ["Ti", 0.2754, 0.4712, 0.7081], ["O", 0.7245, 0.805, 0.8506], ["O", 0.8496, 0.3307, 0.7387], ["O", 0.4751, 0.9728, 0.6764], ["O", 0.4928, 0.8532, 0.9183], ["N", 0.6564, 0.5121, 0.7339], ["N", 0.2389, 0.1463, 0.898], ["O", 0.3492, 0.685, 0.9632], ["O", 0.6224, 0.3143, 0.8425], ["O", 0.6915, 0.3587, 0.9618], ["Ti", 0.6522, 0.9849, 0.7774], ["Hf", 0.5133, 0.0206, 0.8364], ["O", 0.9337, 0.1628, 0.8477], ["N", 0.4913, 0.4924, 0.8706], ["N", 0.9285, 0.0823, 0.911], ["O", 0.1055, 0.3418, 0.8903], ["O", 0.8433, 0.9722, 0.7866], ["Ti", 0.1923, 0.0082, 0.9308], ["O", 0.4488, 0.6381, 0.7304], ["O", 0.6724, 0.9661, 0.7318], ["Hf", 0.4067, 0.263, 0.8664], ["O", 0.3536, 0.3702, 0.731], ["O", 0.5125, 0.0307, 0.9623], ["O", 0.286, 0.9236, 0.7885], ["O", 0.9723, 0.9668, 0.6757], ["O", 0.1565, 0.8459, 0.6747], ["Hf", 0.0207, 0.0057, 0.7607], ["O", 0.8476, 0.6682, 0.674], ["O", 0.507, 0.3614, 0.7917], ["O", 0.9926, 0.6684, 0.7336], ["O", 0.7864, 0.5383, 0.8942], ["Ti", 0.9653, 0.6161, 0.8673], ["O", 0.1499, 0.9489, 0.7306], ["Ti", 0.0822, 0.1426, 0.8787], ["Ti", 0.7097, 0.2945, 0.8811], ["Ti", 0.5083, 0.0318, 0.9197], ["O", 0.202, 0.1162, 0.7854], ["Ti", 0.0275, 0.355, 0.8388], ["O", 0.131, 0.3175, 0.9597], ["O", 0.0022, 0.3483, 0.7966], ["O", 0.1429, 0.4602, 0.7351], ["Hf", 0.3256, 0.0102, 0.7018], ["O", 0.0135, 0.5092, 0.9623], ["N", 0.9741, 0.4697, 0.6773], ["N", 0.3506, 0.1757, 0.6764], ["O", 0.4905, 0.4915, 0.6748], ["Hf", 0.2566, 0.7393, 0.9273], ["O", 0.3794, 0.5499, 0.7975], ["O", 0.8389, 0.1724, 0.9627], ["O", 0.0194, 0.8296, 0.7853], ["O", 0.8415, 0.4997, 0.7844], ["O", 0.6675, 0.3291, 0.6763], ["Ti", 0.3256, 0.6769, 0.8069], ["O", 0.5011, 0.5407, 0.9604], ["Ti", 0.978, 0.7933, 0.7013], ["O", 0.8415, 0.6674, 0.9617], ["O", 0.1626, 0.6416, 0.7806], ["Ti", 0.7038, 0.4769, 0.8115], ["Hf", 0.8531, 0.5106, 0.9379], ["O", 0.0606, 0.631, 0.9041], ["Ti", 0.6802, 0.6369, 0.8739], ["N", 0.3163, 0.946, 0.9108], ["Hf", 0.4946, 0.5234, 0.764], ["Ti", 0.8113, 0.6381, 0.755], ["Ti", 0.294, 0.4764, 0.8744], ["Hf", 0.4059, 0.1528, 0.7796], ["O", 0.3985, 0.8125, 0.8382], ["O", 0.5458, 0.2542, 0.9013], ["O", 0.8433, 0.3257, 0.9125], ["Ti", 0.9729, 0.2568, 0.9317], ["O", 0.6876, 0.0109, 0.8216], ["O", 0.1736, 0.8249, 0.9611], ["O", 0.8297, 0.1566, 0.6761], ["O", 0.803, 0.612, 0.8417], ["O", 0.6754, 0.8375, 0.9619], ["Hf", 0.49, 0.8159, 0.7078], ["Ti", 0.8361, 0.9692, 0.8305], ["O", 0.3389, 0.5975, 0.9077], ["O", 0.3073, 0.1383, 0.961], ["Ti", 0.5186, 0.6906, 0.9359], ["O", 0.5659, 0.1015, 0.7892], ["N", 0.8597, 0.8307, 0.7292], ["Ti", 0.8397, 0.979, 0.7064], ["O", 0.9132, 0.429, 0.8531], ["O", 0.497, 0.8188, 0.7809], ["O", 0.3396, 0.6542, 0.677], ["O", 0.3288, 0.841, 0.7297], ["Hf", 0.5074, 0.3529, 0.7033], ["O", 0.6592, 0.8452, 0.6767], ["Ti", 0.8346, 0.3226, 0.6958], ["O", 0.0299, 0.9912, 0.8417], ["O", 0.9993, 0.8723, 0.9098], ["O", 0.4514, 0.1688, 0.7339], ["Ti", 0.1732, 0.7981, 0.7579]]}, "definitions": "The barrier for holes is the channel's valence edge less the insulator's, and that for electrons is the insulator's conduction edge less the channel's. By our own rule, the glass's valence edge passes over one filled level for every 20 anions, which in oxides usually puts it 0.2 to 0.7 eV under the highest, and with nitrogen can put it further. Its conduction edge passes over up to as many empty levels that are spread over fewer than ten atoms.", "run_times": ["r²SCAN and HSE06 on the channel's crystal (8 atoms): 8 s on 16 vCPUs (Intel Xeon).", "melt, quench and vibrations of the glass with PET-MAD, 6 runs (105 atoms): 2,094 to 2,647 s each on 4 vCPUs (AMD EPYC).", "r²SCAN relaxation of the glass in the DFT code, 6 runs (105 atoms): 173 to 1,359 s each on 16 vCPUs (AMD EPYC, Intel Xeon).", "levels of the glass in the DFT code, once with HSE06 and twice with dielectric-dependent PBE0, 6 runs (105 atoms): 289 to 811 s each on 16 vCPUs (AMD EPYC, Intel Xeon).", "melt and quench of the insulator on the channel with PET-MAD, 10 runs (275 atoms): 586 to 1,307 s each on 16 vCPUs (AMD EPYC, Intel Xeon).", "r²SCAN relaxation of the stack in the DFT code, 10 runs (371 atoms): 174 to 463 s each on 16 vCPUs (AMD EPYC, Intel Xeon)."]}